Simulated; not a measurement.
{"formula": "LaZnFeTiO6", "space_group": "Pc", "property": "effective masses", "method": {"name": "r²SCAN+U without spin–orbit coupling or phonons, as the bare bands' conductivity masses, averaged over each edge's carriers at 300 K", "program": "The DFT code and BoltzTraP2 26.3.1"}, "notes": ["A carrier's mass is the harmonic mean over directions.", "The distance to the next band is the least at one k-point, among the states within 0.1 eV of the edge.", "The moments are held in their order, which a real crystal may have lost at 300 K. Another order, even of nearly the same energy, can halve or double a heavy mass.", "These masses can depend strongly on the U, and with the same U two codes differed by a quarter in one of our tests. Real carriers in such a crystal may hop as small polarons, which are left out.", "Coordinates of k are in the reciprocal axes of the conventional cell.", "The remaining notes are on the crystal's structure and ground state.", "In our tests on oxides, the gap in r²SCAN with a U missed measured ones by 0.5 eV on average, and was about as often too wide as too narrow.", "r²SCAN+U can choose the wrong magnetic order, or give one to a crystal that really has none."], "caution": "Some of these results are doubtful; see the notes after them.", "values": {"electron_mass_mₑ": 11, "electron_masses_by_direction_mₑ": {"at 3° from the normal to the ab plane": 6.9, "at 3° from a": 10, "along b": 30}, "electron_density_of_states_mass_mₑ": 18, "effective_density_of_conduction_states_at_300_K_per_cm3": 1.9e+21, "conduction_bottom_at": "near k = (0.01, 0.24, −0.37)", "distance_to_the_next_conduction_band_of_its_spin_eV": 0.0, "hole_mass_mₑ": 9.0, "hole_masses_by_direction_mₑ": {"along a": 7.0, "along b": 8.6, "normal to the ab plane": 13}, "hole_density_of_states_mass_mₑ": 8.4, "effective_density_of_valence_states_at_300_K_per_cm3": 6.1e+20, "valence_top_at": "zone-boundary point k = (0.5, 0, 0)", "distance_to_the_next_valence_band_of_its_spin_eV": 0.22}, "structure": {"cell": {"a": 5.349, "b": 6.135, "c": 9.103, "beta": 125.83}, "sites": [["La", "2a", 0, 0.1555, 0], ["Zn", "2a", 0.4987, 0.1451, 0.5007], ["Fe", "2a", 0.2414, 0.3099, 0.7408], ["Ti", "2a", 0.7511, 0.3116, 0.257], ["O", "2a", 0.062, 0.103, 0.3028], ["O", "2a", 0.3726, 0.4262, 0.2063], ["O", "2a", 0.4665, 0.0941, 0.7006], ["O", "2a", 0.533, 0.2306, 0.0038], ["O", "2a", 0.8448, 0.2255, 0.498], ["O", "2a", 0.95, 0.4395, 0.7909]], "relaxed_in": "r²SCAN+U (U = 2.5 eV on Fe and 1.4 eV on Ti)", "starting_structure": "a calculated one from the Alexandria database"}, "ground_state": {"method": "r²SCAN+U", "program": "dft", "energy_above_hull_meV_per_atom": 89, "magnetic_order": "antiferromagnetic"}, "notes_on_the_results": {"on_the_method": {"known_error": "We have no test on magnets or on bands as narrow as its electrons' and holes', whose masses depend strongly on the functional and the U, and whose real carriers often hop as small polarons."}}, "run_times": {"this_property": ["r²SCAN+U single point with band energies, 5 runs (20 atoms, 144 k-points, spin-polarised): from 35 s (bands at 1 k-point) to 2.1 min (bands at 320 k-points) on 16 vCPUs (AMD EPYC), summing to 7.1 min.", "BoltzTraP2, band interpolation and Boltzmann transport (20 atoms, 14 bands, 380 irreducible k-points): 6 s on 4 vCPUs (AMD EPYC).", "Together these used 1.9 vCPU-hours."]}}